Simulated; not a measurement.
{"formula": "Ba2PtAg3In4", "space_group": "P-4m2", "property": "plasma frequency and Fermi velocity", "method": {"name": "r²SCAN", "program": "The DFT code and BoltzTraP2 26.3.1", "known_error": "In our tests on 28 metals, its plasma frequencies missed the measured ones by 13% in the median and were mostly too high, most of all in the magnets Fe and FeSn, at 1.7 and 2.6 times the measured."}, "notes": ["BoltzTraP2 interpolated the bands from 1260 irreducible k-points. The sums over the Fermi surface are at 300 K, without spin–orbit coupling. The plasma frequency is Drude's, unscreened. All electrons are taken to have one mean free path λ, which isn't calculated. Correlations that make electrons heavier are left out."], "structure": {"cell": {"a": 4.84, "c": 11.299}, "sites": [["Ba", "2g", 0, 0.5, 0.2385], ["Pt", "1a", 0, 0, 0], ["Ag", "1b", 0.5, 0.5, 0], ["Ag", "2g", 0, 0.5, 0.6375], ["In", "1c", 0.5, 0.5, 0.5], ["In", "1d", 0, 0, 0.5], ["In", "2g", 0, 0.5, 0.8881]], "relaxed_in": "r²SCAN", "starting_structure": "a calculated one from the Alexandria database"}, "values": {"plasma_frequency_eV": 4.42, "rms_fermi_velocity_1e5_m_per_s": 5.93, "resistivity_times_mean_free_path_1e-16_ohm_m2": 16.0, "lowest_plasma_frequency_eV": 3.36, "highest_plasma_frequency_eV": 4.87, "resistivity_times_mean_free_path_along_best_axis_1e-16_ohm_m2": 13.2, "resistivity_times_mean_free_path_along_worst_axis_1e-16_ohm_m2": 27.7}, "ground_state": {"method": "r²SCAN", "program": "dft", "energy_above_hull_meV_per_atom": 56, "magnetic_order": "none"}, "notes_on_the_results": {"notes": ["The plasma frequency is 4.87 eV in the ab plane and 3.36 along c, with a root mean square of 4.42. On their own k-mesh, these sums have 0.56 states per eV and atom at the Fermi level.", "The resistivity times λ is 13.2 × 10⁻¹⁶ Ω m² in the ab plane and 27.7 along c, with a harmonic mean of 16.0."]}, "run_times": {"this_property": ["r²SCAN single point with band energies (10 atoms, 192 k-points, bands at 40 k-points): 30 s on 4 vCPUs (AMD EPYC).", "r²SCAN single point with band energies, 8 runs (10 atoms, 192 k-points): from 16 s (bands at 90 k-points) to 64 s (bands at 1,260 k-points) on 16 vCPUs (AMD EPYC), summing to 4.9 min.", "BoltzTraP2, band interpolation and Boltzmann transport, 5 runs (10 atoms, 8 bands): from 5 s (90 irreducible k-points) to 18 s (1,260 irreducible k-points) on 4 vCPUs (AMD EPYC), summing to 44 s.", "Together these used 84 vCPU-minutes."]}}